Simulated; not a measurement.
{"formula": "RaC2O4·H2O", "space_group": "C2/m", "property": "spin–orbit splittings at the band edges", "method": {"name": "r²SCAN with spin–orbit coupling", "program": "dft", "known_error": "In our tests on 11 semiconductors with no atom heavier than tellurium, r²SCAN's split-off energies were typically 5% under the measured ones (in Carrier and Wei, arXiv:cond-mat/0403409), while its gaps are usually too narrow, and its spin splittings have had only one test against measurement (Sakano et al., arXiv:1205.3005)."}, "notes": ["The bands, and so the gap, were made self-consistent with spin–orbit coupling, with no atom moved.", "The crystal has an inversion, which with time reversal keeps every level twofold, so no band's spins are split.", "Coordinates of k are in the reciprocal axes of the conventional cell.", "The remaining notes are on the crystal's structure and ground state.", "Nearly all the compounds of Ra from which the hull is built are copies of like elements' compounds, so a missing competing phase is likelier than usual.", "The gap in r²SCAN is typically 20 to 30% too narrow, by our tests."], "structure": {"cell": {"a": 10.464, "b": 8.018, "c": 7.049, "beta": 122.44}, "sites": [["Ra", "4i", 0.217, 0, 0.3177], ["H", "8j", 0.0484, 0.3989, 0.8296], ["C", "8j", 0.1365, 0.0981, 0.7617], ["O", "4i", 0.4755, 0, 0.2607], ["O", "8j", 0.0883, 0.167, 0.8719], ["O", "8j", 0.1823, 0.1686, 0.6505]], "relaxed_in": "r²SCAN", "starting_structure": "a guess, made by putting other elements into another crystal's structure, with its cell estimated from like compounds, by learned potentials and a fit to DFT's volumes"}, "values": {"r²SCAN_gap_without_the_coupling_eV": 3.63, "r²SCAN_gap_with_the_coupling_eV": 3.62, "valence_top_at": "zone-boundary point k = (0.5, 0.5, −0.5)", "conduction_bottom_at": "zone-boundary point k = (1, 0, −0.5)", "valence_spin_splitting_meV": 0, "valence_spin_splitting_coefficient_α_eV_Å": 0, "conduction_spin_splitting_meV": 0, "conduction_spin_splitting_coefficient_α_eV_Å": 0}, "ground_state": {"method": "r²SCAN", "program": "dft", "energy_above_hull_meV_per_atom": 44, "magnetic_order": "none"}, "notes_on_the_results": {"notes": ["Without the coupling, neither edge is a threefold level that lies clear of the other bands, so no split-off energy is given."]}, "run_times": {"this_property": ["r²SCAN+SOC single point with band energies (20 atoms, 45 k-points, with a search for the band edges over many further k-points): 5.2 min on 16 vCPUs (Intel Xeon)."]}}